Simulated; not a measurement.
{"formula": "Li2CdSiS4", "space_group": "Pmn2_1", "property": "point defect", "of": {"defect": "S vacancy", "site": ["S", "4b", 0.223, 0.8282, 0.8825]}, "method": {"name": "HSE06 supercell at one k-point, with the atoms held where r²SCAN left them after a search in PBEsol, and corrected for its size", "program": "VASP 6.6.1, with our DFT code for the band gap and the permittivities, and pydefect 0.10.1 for the correction", "known_error": "Seven anion vacancies' levels were 0.5 eV from measured ones on average."}, "notes": ["The remaining notes are on the crystal's structure and ground state.", "The gap in r²SCAN is typically 20 to 30% too narrow, by our tests."], "caution": "Some of these results are doubtful; see the notes after them.", "values": {"host_band_gap_eV": 3.87, "stable_charges": [2, 1, 0, -1], "further_charges_may_be_stable": true, "transition_levels": [{"charges": "+2/+1", "above_valence_band_eV": 1.69, "below_conduction_band_eV": 2.17}, {"charges": "+1/0", "above_valence_band_eV": 1.73, "below_conduction_band_eV": 2.14}, {"charges": "0/-1", "above_valence_band_eV": 3.59, "below_conduction_band_eV": 0.28}]}, "structure": {"cell": {"a": 7.662, "b": 6.801, "c": 6.342}, "sites": [["Li", "4b", 0.2457, 0.1702, 0], ["Cd", "2a", 0, 0.3554, 0.4998], ["Si", "2a", 0, 0.6756, 1.0006], ["S", "2a", 0, 0.3761, 0.903], ["S", "2a", 0, 0.6947, 0.3361], ["S", "4b", 0.223, 0.8282, 0.8825]], "relaxed_in": "r²SCAN", "starting_structure": "a calculated one from the Open Quantum Materials Database"}, "ground_state": {"method": "r²SCAN", "program": "our DFT code", "energy_above_hull_meV_per_atom": 0, "magnetic_order": "none"}, "notes_on_the_results": {"notes": ["Charges from +2 to −2 were calculated, in a supercell of 64 atoms whose images lie 12.0 Å apart. There, at one mean-value k-point, away from Γ, VASP relaxed 15 defect structures with PBEsol, and then, with r²SCAN, the best at each charge that the defect held. A relaxation stops, often at its first step in the second functional, once it is predicted to gain under 4 meV more in the first or 8 meV in the second, and that gain is counted. One that runs out of steps may have up to 50 meV left. The size correction (after Kumagai and Oba) uses a static permittivity of 6.3 to 8.1 by axis. Of three sites it is on the one that is lowest at a charge of +2, by 0.22 and 0.23 eV in PBEsol. Its other charges were started only there, and on another site its levels may differ.", "VASP then ran HSE06 on five of the defect's structures and on the perfect cell, with the atoms held. Those are the states that were stable in r²SCAN or might become so, and the hybrid hasn't tested any other charge. The valence-band top is the perfect cell's highest level, moved by r²SCAN's step from its k-point to the true top, and the gap of 3.9 eV is HSE06's by our DFT code.", "As the Fermi level rises through the gap, the defect's charge seems to go from +2 to +1, then 0, then −1. (+2/+1) lies 1.69 eV above the valence-band top and 2.17 eV below the conduction-band bottom. (+1/0) lies 1.73 eV above the valence-band top and 2.14 eV below the conduction-band bottom. (0/−1) lies 3.59 eV above the valence-band top and 0.28 eV below the conduction-band bottom.", "Counting from the valence-band top, the study from r²SCAN's energies, in the same gap, has (+2/+1) at 1.62 eV; (+1/0) at 1.67 eV; (0/−1) at 3.48 eV.", "At a charge of +2, its nearest Si (at first 2.14 Å away) moves about 0.65 Å outwards, its 2 nearest Li (at first 2.44 Å away) move about 0.5 Å outwards, and its nearest Cd (at first 2.57 Å away) moves about 0.75 Å outwards. At a charge of +1, with one unpaired electron and 51% of the atoms' spin on one Si, its nearest Si (at first 2.14 Å away) moves about 0.1 Å outwards, its 2 nearest Li (at first 2.44 Å away) move by 0.3 to 0.9 Å outwards, and its nearest Cd (at first 2.57 Å away) moves about 0.7 Å outwards. At a charge of 0, its nearest Si (at first 2.14 Å away) moves about 0.2 Å inwards, its 2 nearest Li (at first 2.44 Å away) move about 0.4 Å outwards, and its nearest Cd (at first 2.57 Å away) moves about 0.65 Å inwards. At a charge of −1, with one unpaired electron and 61% of the atoms' spin on one Cd and one Si, its nearest Si (at first 2.14 Å away) moves about 0.2 Å inwards, its 2 nearest Li (at first 2.44 Å away) move about 0.05 Å inwards, and its nearest Cd (at first 2.57 Å away) moves about 0.85 Å inwards.", "The study in r²SCAN has these doubts, which the hybrid hasn't tested. A separate search, for the crystal's doping limits, found this defect lower, with a formation energy at the valence-band top of 5.05 eV at a charge of −1 and 8.93 eV at −2, though perhaps on another site. So a stable charge or a level may be missing or wrong here.", "The charge +1 is stable by only 0.02 eV, which is within this method's error, so it may not be stable at all. HSE06 often makes so wide a gap too narrow, by a few tenths of an eV or, in the widest, by over 2 eV, so levels may lie further from one edge or both than is given, and one just inside the true gap may be missed."]}, "run_times": {"this_property": ["Our DFT code, r²SCAN single point (16 atoms, 36 k-points): 9 s on 4 vCPUs (AMD EPYC 9R45).", "Our DFT code, HSE06 single point with band energies (16 atoms, 3×3×3 k-mesh, bands at 2 k-points): 56 s on 16 vCPUs (AMD EPYC).", "Our DFT code, r²SCAN single point with band energies (16 atoms, 64 k-points, bands at 4 k-points): 23 s on 4 vCPUs (AMD EPYC).", "Our DFT code, r²SCAN DFPT Γ-point phonons, permittivity and Born charges with their ground state (16 atoms, 36 k-points, further k-points of its own for the field's response): 6 s on one H100 GPU.", "pydefect, finite-size charge corrections, 20 runs: 2 to 3 s each on 4 vCPUs, summing to 45 s.", "Its runs, timed or not, include those on the perfect crystal, and the semilocal search for the defect's structures."]}}